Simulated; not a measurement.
{"formula": "ZrCoBN", "space_group": "P4/nmm", "property": "electric field gradients and quadrupole couplings", "method": {"name": "r²SCAN", "program": "dft", "known_error": "In our tests on 74 crystals, 83 quadrupole couplings of various elements lay typically 10% from the measured ones, and within 25% four times in five, though small ones can be far off."}, "notes": ["The gradients are for atoms at rest. Vzz is the tensor's principal value of largest size. A coupling is the size of eQVzz/h, for the isotope's tabulated quadrupole moment Q (Stone, IAEA, INDC(NDS)-0833, 2021).", "The remaining notes are on the crystal's structure and ground state.", "r²SCAN puts the magnetic metals Cr, Fe and Co too low in energy beside many of their compounds, so this crystal's energy above the hull may be too high."], "caution": "Some of these results are doubtful; see the notes after them.", "structure": {"origin_choice": 2, "cell": {"a": 3.355, "c": 7.178}, "sites": [["Zr", "2c", 0.25, 0.25, 0.32], ["Co", "2a", 0.75, 0.25, 0], ["B", "2c", 0.25, 0.25, 0.843], ["N", "2c", 0.25, 0.25, 0.6319]], "relaxed_in": "r²SCAN", "starting_structure": "a calculated one from the Alexandria database"}, "values": {"sites": {"Zr": {"Vzz_1e21_V_per_m2": -9.75, "asymmetry": 0.0, "isotope": "91Zr", "quadrupole_coupling_size_MHz": 41.5, "highest_NQR_line_MHz": 12.4}, "Co": {"Vzz_1e21_V_per_m2": 5.17, "asymmetry": 0.0, "isotope": "59Co", "quadrupole_coupling_size_MHz": 52.5, "highest_NQR_line_MHz": 11.2}, "B": {"Vzz_1e21_V_per_m2": -0.41, "asymmetry": 0.0, "Vzz_axis": "along c (towards a neighbouring N)", "isotope": "11B", "quadrupole_coupling_size_MHz": 0.404, "highest_NQR_line_MHz": 0.202}, "N": {"Vzz_1e21_V_per_m2": -0.88, "asymmetry": 0.0, "isotope": "14N", "quadrupole_coupling_size_MHz": 0.435, "highest_NQR_line_MHz": 0.326}}}, "ground_state": {"method": "r²SCAN", "program": "dft", "energy_above_hull_meV_per_atom": 78, "magnetic_order": "none"}, "notes_on_the_results": {"notes": ["By Löwdin's projections, B's p orbital along the axis of Vzz holds 0.85 electrons, and the two across it 0.93 each on average. These counts move charge from anions to cations, so they compare only between sites with like neighbours, and to about 0.03 electron. In our tests an imbalance of under 0.2 electron followed the gradient poorly.", "At Zr, Co and N, a coarser mesh of k-points may change the gradient by up to a quarter, or by 0.04 × 10²¹ V/m² where it is small."]}, "run_times": {"this_property": ["r²SCAN single point with electric field gradients (8 atoms, 4,624 k-points): 11 s on 16 vCPUs (AMD EPYC).", "r²SCAN single point with electric field gradients (8 atoms, 2,352 k-points): 27 s on 4 vCPUs (Intel Xeon).", "r²SCAN single point (8 atoms, 1,152 k-points): 22 s on 4 vCPUs (Intel Xeon).", "Together these used 6.2 vCPU-minutes."]}}